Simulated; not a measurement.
{"step": "MoOF4* → MoOF3* + F*", "covered_by": "O*, 12 in the cell, or 10.7 a nm²", "face": "Mo(110)", "about": "Part of a network of reactions for the thermal atomic layer deposition of Mo on itself. The slab was cut from the crystal at rev-vdW-DF2's lattice (a = 3.149 Å), and is 6.7 Å thick, with its lowest 50% of atoms held. In rev-vdW-DF2's tests of this slab with Cl, CO and an adatom, a finer k-mesh than the energies' moved an energy of adsorption by up to 0.03 eV (1.5%), a wider cell (where the site was the same) by 0.02 eV (0.8%), and more held layers by 0.02 eV (0.9%), where the percentages are of those energies' mean size. ", "method": "Plane-wave PAW DFT in our DFT code. rev-vdW-DF2 made the structures and vibrations, from starts that learned potentials proposed, and r²SCAN+rVV10, optB88-vdW and RPBE are single points on those structures. optB88-vdW is close kin to rev-vdW-DF2, so their agreement shows little. RPBE has no dispersion, so it binds large fragments too weakly, to the slab and to each other. A star marks what is adsorbed. Energies are electronic, with no zero-point energy unless they say so. PET-MAD ran with D3 dispersion. The slab is Mo64, with its lowest 32 atoms held, in a cell of 1.12 nm² by 22.5 Å, with a dipole correction. Its k-mesh is 2×2 shifted for structures and 3×3 for energies, which are extrapolated from a Gaussian smearing of 0.2 eV. Each energy had a search for lower electronic states. rev-vdW-DF2's also tested for a magnet, and the other methods have spin only where it found one. In a bond or a structure the slab's atoms are marked (s) and the layer's (l), and z is from the slab's highest atom under the layer alone. Atoms count as bonded within 1.22 times the sum of their covalent radii plus 0.1 Å, and hollows of different stacking aren't told apart. Wavenumbers are with the slab held still, so by the reduced mass the stretch of a bond to one of its atoms is too low, by up to about half where that atom is much the lighter. The layer is held still too, so the stretch of a heavy atom's bond to one of its light atoms can be several times too low. The layer's copies are spectators, and whatever the equation names is added to them. Every structure has that same count, which stay whole on the slab but are arranged anew, and its energy is taken against the layer alone, as its own search arranged it, which needn't be the lowest way. What is added can squeeze the spectators into the rest of a small cell, which can cost more than on a wide face at this coverage. Only a metal atom that is added, bare or in a complex, may bond to spectators, and not if one of its ligands is their like. Any other bond to one counts as another species, and so as another step. Whether such a layer would form, or last at a process's temperature, isn't tested here. Each reactant and product is at its lowest found, in a cell of its own with the whole layer. But MoOF4* was sought by landing the free molecule, so a lower form may lie behind a barrier. A path may pass through such a form, and the values still count from the given one.", "the_layer_alone_in_rev-vdW-DF2": {"copies_by_their_bonds": {"O to 3 Mo": 11, "O to 4 Mo": 1}}, "search": "The learned potential PET-MAD began 18 scans and 40 guesses with the bonds half made, tried tops in 64 further arrangements of the spectators, and refined the lowest. Another search began from a low pose of MoOF4* that DFT had relaxed, and DFT also tried pulling that apart. DFT tried only the lowest few paths, and a lower one may exist. Moves between sites, of the spectators too, are taken to be faster than the step.", "known_errors": ["Against 15 barriers of small molecules on Ru, Rh, Ir and NiAl, derived from measurements (three are those of functionals that match molecular beams, one of them RPBE), the mean absolute error was 0.41 eV (46% of the mean size) in rev-vdW-DF2, 0.50 (55%) in r²SCAN+rVV10, 0.35 (39%) in optB88-vdW and 0.16 (18%) in RPBE. On average rev-vdW-DF2 put the 7 from the gas 0.56 eV (77%) too low, the 5 splittings on the surface 0.29 eV (31%) too low and the 3 recombinations 0.28 eV (22%) too high. In rev-vdW-DF2, 29 differences between them of over 0.2 eV (0.87 on average) were 58% off, and 86% had the right sign. So rev-vdW-DF2 missed our pass mark (0.2 eV and 25%, with differences under 50% off and 85% right in sign). RPBE met it. Trends between faces are barely tested. No measured case had a halogen, a precursor or a large ligand, or was on Mo or a silicide.", "In all 26 whole reactions that were checked against tabulated enthalpies (of metal halides, carbonyls and RuO₄), all four methods put the way from the gaseous precursor to the film too far uphill, by a mean 1.6 to 1.9 eV a molecule (47% to 57% of the mean size). Their spread doesn't show this error, and how it's shared among the steps is unknown.", "That check is of clean faces. Among spectators only two values were checked, water's binding among O on Ru and CO's barrier to burning among O on Rh (with 0.44 of a layer, against the measured 0.5), and the mean absolute error was 0.18 eV (20% of the mean size) in rev-vdW-DF2, 0.33 (37%) in r²SCAN+rVV10, 0.18 (21%) in optB88-vdW and 0.27 (30%) in RPBE. These are too few for a pass.", "A lower arrangement may exist. A fragment that is no step's reactant has seldom had such a start.", "Of 161 random states and tops on covered faces, a search twice as long from another seed found one lower by over 0.1 eV for 29 (18%), by 1.12 eV at most, and only a higher one for 25. It found one for 1 of the 2 that had none.", "In 14 random cases with no spin in the narrower cells, VASP's r²SCAN+rVV10 gave the saddles' heights over their two ends within 0.008 eV of this program's on average (1.0% of their mean size), and 0.04 eV at worst."], "outcome": "The top is a saddle that was converged on DFT's forces, with a negative curvature along its mode. DFT relaxations from its two sides gave the structures before and after it. Those could stop at 0.05 eV/Å, so either may be a shelf and no true minimum.", "top_above_the_reactants_eV": {"covered": {"rev-vdW-DF2": 0.38, "r²SCAN+rVV10": 0.44, "optB88-vdW": 0.35}, "clean": {"rev-vdW-DF2": 0.18, "r²SCAN+rVV10": 0.09, "optB88-vdW": 0.17, "RPBE": 0.37}}, "top_above_the_free_molecule_eV": {"covered": {"r²SCAN+rVV10": -1.7, "optB88-vdW": -1.3, "RPBE": 0.23, "signs": "differ, but only by RPBE's"}, "clean": {"rev-vdW-DF2": -3.43, "r²SCAN+rVV10": -4.1, "optB88-vdW": -3.53, "RPBE": -1.64}}, "top_above_the_products_eV": {"covered": {"rev-vdW-DF2": 1.17, "r²SCAN+rVV10": 1.37, "optB88-vdW": 1.14, "RPBE": 0.79, "range": "0.58 eV, 52% of their mean size (0.23 eV without RPBE)"}, "clean": {"rev-vdW-DF2": 0.77, "r²SCAN+rVV10": 0.66, "optB88-vdW": 0.78, "RPBE": 1.17}}, "reaction_energy_eV": {"covered": {"rev-vdW-DF2": -0.79, "r²SCAN+rVV10": -0.93, "optB88-vdW": -0.79, "signs": "agree"}, "clean": {"rev-vdW-DF2": -0.59, "r²SCAN+rVV10": -0.57, "optB88-vdW": -0.61, "RPBE": -0.79}}, "rise_of_the_top_from_the_clean_face_eV": {"r²SCAN+rVV10": 2.41, "optB88-vdW": 2.23, "RPBE": 1.87, "signs": "agree"}, "entrance": "PET-MAD pressed the molecule through the layer onto the slab and lifted it off in several ways, and DFT relaxed only the highest point of the lowest one or two, with the height of its centre held and springs that keep its bonds from stretching far, which can raise it. A point whose layer then moved by over 0.8 Å is passed over, so the easiest way in may be lower. It lay 3.3 Å from the slab, and at 0.28 eV against the free molecule in rev-vdW-DF2. It was still 1.6 Å above the layer there, so that energy probably comes from bending the molecule or rearranging the layer, which weren't told apart. It may be a real cost of getting ready to bind, or may be the search's.", "rates": {"about": "By transition-state theory, at kT/h over the highest in free energy of the top and the two sides, with no tunnelling, diffusion or count of equivalent paths. Where two fragments meet, a constant is per site, and is to be multiplied by both coverages. The adsorbate's atoms vibrate harmonically on a rigid slab, with imaginary modes and those under 50 cm⁻¹ raised to that, which understates the entropy of what is loosely bound. They leave out the layer's own vibrations and the entropy of its arrangements.", "°C": [200, 300, 400], "forward": {"rev-vdW-DF2_zero_point_change_to_the_top_eV": -0.03, "rev-vdW-DF2_prefactor_over_the_top_at_300_°C_per_s": "3.8e+13", "log10_rate_constant_per_s": {"rev-vdW-DF2": [9.8, 10.5, 11.0], "r²SCAN+rVV10": [9.2, 10.0, 10.6], "optB88-vdW": [10.2, 10.8, 11.2], "RPBE": [13.0, 13.1, 13.1], "range": [3.8, 3.1, 2.5], "range_without_RPBE": [1.0, 0.8, 0.6]}}, "backward": {"rev-vdW-DF2_zero_point_change_to_the_top_eV": 0.01, "rev-vdW-DF2_prefactor_over_the_top_at_300_°C_per_s": "1.6e+13", "log10_rate_constant_per_s": {"rev-vdW-DF2": [0.6, 2.8, 4.4], "r²SCAN+rVV10": [-1.5, 1.1, 2.9], "optB88-vdW": [1.0, 3.1, 4.6], "RPBE": [4.7, 6.1, 7.1], "range": [6.2, 5.0, 4.2], "range_without_RPBE": [2.5, 2.0, 1.7]}}, "from_the_gas": {"about": "Of an ideal gas that is trapped at every collision, and then either leaves or takes this step, on 15 sites a nm². It assumes a free way to where the path begins, which may be a ready hole in the layer, so the real chance may be orders of magnitude lower.", "collisions_per_site_and_s_at_10_Pa": [5900.0, 5400.0, 4900.0], "log10_chance_per_collision_if_the_way_in_is_free": {"rev-vdW-DF2": [0.0, 0.0, 0.0], "r²SCAN+rVV10": [0.0, 0.0, 0.0], "optB88-vdW": [0.0, 0.0, 0.0], "RPBE": [-7.5, -6.9, -6.5], "range": [7.5, 6.9, 6.5], "range_without_RPBE": [0.0, 0.0, 0.0]}}}, "in_rev-vdW-DF2": {"apart": {"MoOF4*": "Mo to 4 Mo; F to 1 Mo (×2); O to 3 Mo", "MoOF3*": "Mo to 4 Mo; F to 1 Mo (×2); O to 3 Mo", "F*": "F to 3 Mo"}, "along_the_path": {"before": {"eV_against_the_top_on_the_structures_mesh": -0.43, "parting_Mo1–F4_Å": 2.11, "bonded": "Mo to 4 Mo; F to 1 Mo; O to 3 Mo"}, "top": {"eV_against_the_top_on_the_structures_mesh": 0.0, "parting_Mo1–F4_Å": 2.77, "bonded": "Mo to 3 Mo; F to 1 Mo; O to 3 Mo"}, "after": {"eV_against_the_top_on_the_structures_mesh": -0.52, "parting_Mo1–F4_Å": 3.67, "bonded": "Mo to 4 Mo; F to 3 Mo; F to 1 Mo; O to 3 Mo"}}, "at_the_top": {"bonds_to_the_slab_Å": {"Mo1–Mo(s)": [2.91, 2.99, 3.21], "F4–Mo(s)": [2.0], "O6–Mo(s)": [2.05, 2.12, 2.22]}, "own_bonds_Å": {"Mo1–F2": 1.86, "Mo1–F3": 1.84, "Mo1–F5": 1.84, "Mo1–O6": 1.96}, "bader_charge_e": -1.22, "bader_charges_e": {"Mo1": 2.12, "F2": -0.53, "F3": -0.55, "F4": -0.66, "F5": -0.54, "O6": -1.06}, "work_function_eV": {"the_layer_alone": 5.94, "with_it": 6.38}, "wavenumbers_cm-1": "171i 34 54 94 110 128 163 172 196 214 231 414 460 523 541 661 662 670", "to_the_nearest_spectators_Å": ["F4–O(l) 2.54", "O6–O(l) 2.85", "F3–O(l) 2.95"], "structure_Å": "Mo1 0.00 0.00 2.38; F2 -0.18 -1.34 3.66; F3 -1.36 1.10 2.95; F4 0.54 2.62 1.66; F5 1.63 0.63 2.97; O6 -0.07 -1.54 1.18; Mo(s) -1.39 -0.72 -0.16; Mo(s) 0.54 1.85 -0.18; Mo(s) 1.31 -0.64 -0.14; Mo(s) -0.43 -3.33 -0.09; O(l) -1.80 3.44 1.09; O(l) 0.90 -4.22 1.09; O(l) -3.66 0.96 1.10"}}, "notes": ["In RPBE the reactant lies above the free molecule at this structure, so barriers and rates from that state mean little there."], "doubts": ["Some of these results are doubtful; see the notes after them."], "notes_on_the_results": {"doubts": ["In rev-vdW-DF2 1 of 6 starts of MoOF4* didn't stay as they were. The lowest of those became MoOF3* + F*, 0.26 eV above the given state, which may be short-lived.", "On PET-MAD 55 of 112 starts of MoOF4* on the clean face broke up, so it may split as it lands. Its state is only the lowest that stayed whole."]}, "run_times": ["a search for a fragment's layers with the learned potential PET-MAD (89 atoms): 1,288 s on 16 vCPUs (AMD EPYC).", "anneals by molecular dynamics, and relaxations with a learned potential, and not DFT (76 atoms): 125 s on one shared H100.", "relaxations with a learned potential, and not DFT (76 atoms): 2 s on one shared H100.", "rev-vdW-DF2 relaxation of a slab in our DFT code, 5 runs (76 atoms): 40 to 172 s each on 16 vCPUs (AMD EPYC).", "rev-vdW-DF2 single point on a slab in our DFT code, with a search for lower electronic states, 3 runs (76 to 82 atoms): 17 to 401 s each on 16 vCPUs (AMD EPYC).", "a search for a fragment's poses with the learned potential PET-MAD (70 atoms): 1,180 s on 16 vCPUs (AMD EPYC).", "a search for a step's saddles with the learned potential PET-MAD, 3 runs (70 to 82 atoms): 605 to 1,276 s each on 16 vCPUs (AMD EPYC, Intel Xeon).", "a search for a fragment's poses among spectators with the learned potential PET-MAD (82 atoms): 900 s on 16 vCPUs (Intel Xeon).", "rev-vdW-DF2 search for a saddle and its ends in our DFT code, with the learned potential PET-MAD choosing the steps, 3 runs (82 atoms): 934 to 2,250 s each on 16 vCPUs (AMD EPYC, Intel Xeon).", "r²SCAN+rVV10 single point on a slab in our DFT code, with a search for lower electronic states, 2 runs (76 to 82 atoms): 117 to 167 s each on 16 vCPUs (AMD EPYC).", "optB88-vdW single point on a slab in our DFT code, with a search for lower electronic states, 2 runs (76 to 82 atoms): 35 to 63 s each on 16 vCPUs (AMD EPYC).", "RPBE single point on a slab in our DFT code, with a search for lower electronic states, 2 runs (76 to 82 atoms): 31 to 66 s each on 16 vCPUs (AMD EPYC, Intel Xeon).", "rev-vdW-DF2 force constants of an adsorbate by finite differences in our DFT code (82 atoms): 635 s on 16 vCPUs (Intel Xeon)."]}